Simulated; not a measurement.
{"reaction": "Mo(OEt)6 → MoH(OEt)5 + MeCHO", "what": "β-Hydride elimination from OEt in hexaethoxomolybdenum, in the gas", "ligands": {"OEt": "ethoxo"}, "about": "Each species is calculated as one uncharged molecule in vacuum, in its lowest form found, whatever its form in a real solid, liquid or vapour. Molecules are chosen to fill series, and some have never been made.", "series": ["β-Hydride elimination from X in MoX6, in the gas"], "method": {"program": "The DFT code, in Gaussian basis sets, with all electrons and scalar relativity (X2C).", "structures": "Shapes, conformers and spins were searched with the learned potential OrbMol-v2. The lowest few of each spin were then relaxed in PBE0-D3(BJ), which also gave the harmonic vibrations. That used x2c-TZVPPall on C and H, and the energies' basis on other atoms.", "energies": "Single points on those structures, each with a search for lower electronic states, in x2c-TZVPPall (quadruple zeta from K on) with added diffuse functions, and with no counterpoise correction. Open shells are unrestricted, and so is a singlet where that lowers it. Each species has the spin that is lowest in ωB97M-V, which is the main method. ωB97M(2) is a double hybrid.", "thermal_terms": "An ideal gas at 1 bar, of rigid rotors with PBE0-D3(BJ)'s unscaled harmonic vibrations. The entropy of modes under about 100 cm⁻¹ is damped by Grimme's formula. Only one conformer counts, so entropies and free energies of floppy molecules are rough. All the methods share these terms, and the spin–orbit shift.", "charges_and_bond_orders": "Intrinsic charges and spin populations come from the DFT code's own form of intrinsic atomic orbitals, and bond orders are Wiberg–Mayer indices in similar orbitals.", "spin_orbit_coupling": "Its shift is that of self-consistent two-component PBE0, in a triple-zeta basis with spin–orbit core potentials on heavy atoms. A light degenerate radical has its first-order lowering instead, and a free F, Cl or Br atom has its hydride's shift plus that lowering (an atom's from the DFT code's built-in PBE atom)."}, "check_against_measurements": "This kind of step is unchecked, as the check had no such case. On 16 measured enthalpies of reductive elimination (of H2, CH4, SiH4 or a halogen, mostly from groups 13 and 14), ωB97M-V is off by a mean of 11 kJ/mol (3.7%), and passes the marks that were set beforehand.", "check_of_the_search": "Of 139 random reactions that were searched again, with 2.5 times the effort and other random starts, 0 of 263 species and 2 of 32 saddles came out over 4 kJ/mol lower. The largest fall in a barrier was 41 kJ/mol (13%). The reaction enthalpies moved by a mean of 0.1 kJ/mol (0.04%). That leaves out 1 whose repeat hadn't ended.", "products_less_reactants": {"enthalpy_at_298_K_kJ_per_mol": {"ωB97M-V": 142.8, "PBE0-D3(BJ)": 148.4, "r²SCAN-D4": 162.8, "ωB97M(2)": 152.0}, "agreement": "The 4 values agree on its sign. They span 20 kJ/mol, or 14% of ωB97M-V's.", "its_parts_kJ_per_mol": {"ωB97M-V electronic energy": 159.0, "spin–orbit shift": 0.0, "PBE0-D3(BJ) zero-point energy": -18.1, "heating to 298 K": 1.9}, "PBE0-D3(BJ)_entropy_at_298_K_J_per_mol_K": 201, "ωB97M-V_Gibbs_energy_at_1_bar_kJ_per_mol": {"298 K": 83, "500 K": 41, "700 K": 1}, "D3(BJ)_dispersion's_part_of_PBE0's_value_kJ_per_mol": 19.4}, "barrier": {"path": "One step, in the reactant's spin, in which a hydrogen moves from the ligand's β carbon to the centre, through a four-membered ring. No other mechanism was searched, and one may be faster.", "search": "It's the lowest found in 48 tries with the learned potential OrbMol-v2, refined in PBE0-D3(BJ). It was followed downhill to both sides in PBE0-D3(BJ) too.", "check_against_measurements": "This reaction counts as unchecked, as the check had too few cases like it. A check on 9 measured activation energies (of β-hydride elimination from alkyls of B, Al and Ga, and of the decay of SiH4, Si2H6 and GeH4) missed its marks, as only 5 gave a saddle in PBE0. With ωB97M-V added for such saddles, 9 of the same cases give one, and ωB97M-V is off by a mean of 10 kJ/mol (6.3%), and most on Si2H6, whose saddle lies under its products. Its changes between like molecules are 83% off, and too few are clear for a verdict.", "from_the_separate_reactants_to_the_saddle_without_tunnelling": {"enthalpy_at_298_K_kJ_per_mol": {"ωB97M-V": 178.6, "PBE0-D3(BJ)": 183.2, "r²SCAN-D4": 185.3, "ωB97M(2)": 186.4}, "agreement": "The 4 values agree on its sign. They span 8 kJ/mol, or 4% of ωB97M-V's.", "its_parts_kJ_per_mol": {"ωB97M-V electronic energy": 192.4, "spin–orbit shift": -0.1, "PBE0-D3(BJ) zero-point energy": -12.7, "heating to 298 K": -1.1}, "PBE0-D3(BJ)_entropy_at_298_K_J_per_mol_K": -2, "ωB97M-V_Gibbs_energy_at_1_bar_kJ_per_mol": {"298 K": 179, "500 K": 179, "700 K": 178}, "D3(BJ)_dispersion's_part_of_PBE0's_value_kJ_per_mol": -5.1}, "saddle_in_PBE0-D3(BJ)": {"imaginary_wavenumber_cm⁻¹": 196, "breaking": [{"bond": "C–H", "length_Å": 1.744, "order": 0.19}, {"bond": "Mo–O", "length_Å": 2.68, "order": 0.17}], "forming": [{"bond": "Mo–H", "length_Å": 1.717, "order": 0.61}], "moving_hydrogen's_intrinsic_charge_e": -0.09, "centre's_intrinsic_charge_e": 1.74, "atoms_Å": "Mo 0.000 0.000 0.000; C 3.221 -0.234 2.546; C 2.046 0.625 2.137; O 1.664 0.309 0.824; H 2.954 -1.292 2.520; H 4.068 -0.080 1.876; H 3.533 0.019 3.562; H 2.314 1.685 2.181; H 1.190 0.487 2.805; C -1.380 -1.751 3.629; C -0.527 -1.750 2.382; O -0.654 -0.529 1.717; H -2.431 -1.602 3.373; H -1.285 -2.704 4.156; H -1.079 -0.949 4.305; H -0.818 -2.564 1.705; H 0.527 -1.922 2.642; C 2.732 0.158 -3.275; C 1.944 0.797 -2.155; O 1.012 -0.108 -1.645; H 3.270 -0.719 -2.911; H 2.069 -0.156 -4.083; H 3.460 0.864 -3.682; H 2.618 1.110 -1.346; H 1.427 1.699 -2.515; C -1.389 -2.230 -2.530; C -0.191 -2.517 -1.653; O -0.243 -1.804 -0.443; H -1.336 -2.832 -3.439; H -1.411 -1.177 -2.812; H -2.319 -2.471 -2.012; H 0.733 -2.262 -2.176; H -0.156 -3.576 -1.379; C -3.558 1.022 0.990; C -2.965 0.050 -0.002; O -1.735 0.523 -0.502; H -4.511 0.640 1.364; H -3.738 1.991 0.520; H -2.876 1.163 1.827; H -2.820 -0.931 0.462; H -3.627 -0.082 -0.866; C 0.963 3.711 0.158; C -0.227 2.836 0.420; O -0.377 2.211 1.467; H 0.752 4.687 0.607; H 1.858 3.303 0.622; H 1.122 3.859 -0.910; H 0.218 1.561 -0.683; H -1.088 2.981 -0.258"}}, "rates": {"method": "Transition-state theory for this one path, with no tunnelling or recrossing. It's capped where the step or its reverse would outrun the collisions of hard spheres 5 Å across. It's the forward rate alone, in the high-pressure limit, so a small molecule at a reactor's pressure can be far slower, and a surface far faster. The rates aren't checked against measurements, and an error of 10 kJ/mol changes one 8-fold at 300 °C. The methods share their entropies, whose error can be tenfold too, and isn't in the spread.", "200 °C": {"log10_of_the_rate_per_s": {"ωB97M-V": -6.7, "PBE0-D3(BJ)": -7.2, "r²SCAN-D4": -7.5, "ωB97M(2)": -7.6}, "spread_across_methods_in_powers_of_ten": 0.9, "in_ωB97M-V": {"set_by": "the saddle", "ΔH_kJ_per_mol": 178, "log10_of_the_prefactor_of_exp(−ΔH/RT)_per_s": 12.9}}, "300 °C": {"log10_of_the_rate_per_s": {"ωB97M-V": -3.2, "PBE0-D3(BJ)": -3.6, "r²SCAN-D4": -3.8, "ωB97M(2)": -3.9}, "spread_across_methods_in_powers_of_ten": 0.7, "in_ωB97M-V": {"set_by": "the saddle", "ΔH_kJ_per_mol": 178, "log10_of_the_prefactor_of_exp(−ΔH/RT)_per_s": 13.0}}, "400 °C": {"log10_of_the_rate_per_s": {"ωB97M-V": -0.7, "PBE0-D3(BJ)": -1.0, "r²SCAN-D4": -1.2, "ωB97M(2)": -1.3}, "spread_across_methods_in_powers_of_ten": 0.6, "in_ωB97M-V": {"set_by": "the saddle", "ΔH_kJ_per_mol": 177, "log10_of_the_prefactor_of_exp(−ΔH/RT)_per_s": 13.1}}}, "species": [{"species": "Mo(OEt)6", "name": "hexaethoxomolybdenum", "formula": "C12H30MoO6", "spin": "singlet", "starts_relaxed": {"by the learned potential": 88, "by DFT, until clearly higher": 2}, "in_PBE0-D3(BJ)": {"bonds_to_the_centre": [{"ligand": "OEt", "count": 2, "distances_Å": {"Mo–O": 1.888}, "bond_order": 0.88, "relaxed_force_constant_N_per_m": 296, "ligand's_intrinsic_charge_e": -0.29}, {"ligand": "OEt", "count": 4, "distances_Å": {"Mo–O": 1.899}, "bond_order": 0.82, "relaxed_force_constant_N_per_m": 290, "ligand's_intrinsic_charge_e": -0.34}], "angles_degrees": {"O–Mo–O": [83, 86, 88, 90, 102, 166, 169]}, "centre's_charge_e": {"intrinsic": 1.89, "Bader": 2.9}, "dipole_moment_D": 0.16, "highest_filled_level_eV": -7.31, "orbital_gap_eV": 5.04, "zero_point_energy_kJ_per_mol": 1111.8, "entropy_at_298_K_J_per_mol_K": 729, "strongest_harmonic_infrared_bands_[cm⁻¹,km/mol]": [[628, 701], [1106, 300], [1130, 396], [1140, 328], [1148, 276]], "atoms_Å": "Mo 0.000 0.000 0.000; C 0.935 0.358 3.584; C 1.843 0.422 2.375; O 1.340 -0.308 1.294; H -0.046 0.768 3.341; H 0.809 -0.670 3.930; H 1.363 0.943 4.401; H 2.829 0.009 2.614; H 1.971 1.465 2.065; C -2.286 -2.068 2.899; C -1.202 -1.991 1.850; O -1.291 -0.781 1.153; H -3.274 -1.986 2.442; H -2.229 -3.019 3.432; H -2.176 -1.259 3.624; H -1.295 -2.814 1.129; H -0.209 -2.079 2.308; C 2.018 0.834 -3.648; C 0.846 0.317 -2.847; O 1.011 0.601 -1.491; H 2.127 1.912 -3.519; H 2.947 0.358 -3.327; H 1.873 0.626 -4.710; H -0.092 0.782 -3.179; H 0.724 -0.765 -2.986; C 1.438 -3.661 -1.613; C 1.621 -2.343 -0.897; O 0.386 -1.749 -0.630; H 2.407 -4.128 -1.800; H 0.935 -3.515 -2.571; H 0.836 -4.344 -1.012; H 2.241 -1.657 -1.490; H 2.142 -2.485 0.059; C -3.346 1.629 0.068; C -2.903 0.449 -0.771; O -1.525 0.458 -1.014; H -4.424 1.580 0.235; H -3.120 2.574 -0.429; H -2.844 1.613 1.035; H -3.164 -0.484 -0.262; H -3.402 0.463 -1.746; C -0.224 4.127 0.895; C 0.011 2.971 -0.048; O 0.088 1.774 0.671; H -1.168 4.002 1.429; H 0.579 4.196 1.631; H -0.265 5.067 0.340; H 0.948 3.104 -0.604; H -0.794 2.905 -0.790"}}, {"species": "MoH(OEt)5", "name": "pentaethoxohydridomolybdenum", "formula": "C10H26MoO5", "spin": "singlet", "starts_relaxed": {"by the learned potential": 68, "by DFT, until clearly higher": 2}, "in_PBE0-D3(BJ)": {"bonds_to_the_centre": [{"ligand": "H", "count": 1, "distances_Å": {"Mo–H": 1.7}, "bond_order": 0.73, "relaxed_force_constant_N_per_m": 185, "ligand's_intrinsic_charge_e": -0.23}, {"ligand": "OEt", "count": 2, "distances_Å": {"Mo–O": 1.884}, "bond_order": 0.85, "relaxed_force_constant_N_per_m": 337, "ligand's_intrinsic_charge_e": -0.3}, {"ligand": "OEt", "count": 2, "distances_Å": {"Mo–O": 1.872}, "bond_order": 0.89, "relaxed_force_constant_N_per_m": 326, "ligand's_intrinsic_charge_e": -0.28}, {"ligand": "OEt", "count": 1, "distances_Å": {"Mo–O": 1.921}, "bond_order": 0.83, "relaxed_force_constant_N_per_m": 262, "ligand's_intrinsic_charge_e": -0.34}], "angles_degrees": {"H–Mo–O": [76, 81, 82, 89, 158], "O–Mo–O": [82, 84, 87, 89, 95, 96, 103, 113, 161, 164]}, "centre's_charge_e": {"intrinsic": 1.71, "Bader": 2.69}, "dipole_moment_D": 1.71, "highest_filled_level_eV": -7.16, "orbital_gap_eV": 5.07, "zero_point_energy_kJ_per_mol": 947.9, "entropy_at_298_K_J_per_mol_K": 667, "strongest_harmonic_infrared_bands_[cm⁻¹,km/mol]": [[617, 234], [626, 180], [1102, 185], [1146, 977], [1168, 176]], "atoms_Å": "Mo 0.000 0.000 0.000; H -1.540 -0.639 0.336; C 3.237 0.116 2.052; C 2.387 1.226 1.475; O 1.674 0.789 0.356; H 3.794 0.478 2.919; H 2.607 -0.717 2.366; H 3.950 -0.253 1.312; H 3.008 2.074 1.165; H 1.668 1.583 2.221; C -2.184 -1.347 -2.826; C -1.005 -0.403 -2.848; O -0.154 -0.618 -1.760; H -1.852 -2.386 -2.858; H -2.830 -1.166 -3.688; H -2.766 -1.199 -1.915; H -1.346 0.639 -2.822; H -0.413 -0.548 -3.758; C -1.042 -3.414 1.275; C 0.007 -3.022 0.258; O 0.503 -1.736 0.477; H -0.632 -3.375 2.285; H -1.897 -2.740 1.221; H -1.389 -4.431 1.081; H 0.858 -3.710 0.309; H -0.403 -3.071 -0.759; C -1.422 1.202 3.842; C -1.400 0.247 2.670; O -0.356 0.562 1.802; H -1.575 2.228 3.502; H -0.478 1.162 4.388; H -2.229 0.943 4.531; H -2.358 0.274 2.133; H -1.269 -0.785 3.024; C -2.147 3.532 -0.897; C -2.037 2.255 -0.097; O -1.021 1.450 -0.618; H -1.208 4.086 -0.864; H -2.937 4.165 -0.489; H -2.382 3.316 -1.941; H -2.984 1.701 -0.128; H -1.815 2.477 0.954"}}, {"species": "MeCHO", "name": "acetaldehyde", "formula": "C2H4O", "smiles": "CC=O", "spin": "singlet"}], "run_times": ["search over shapes, conformers and spins, with the learned potential OrbMol-v2, 3 runs (7 to 49 atoms): 18 to 1,878 s each on 4 vCPUs (AMD EPYC).", "PBE0-D3(BJ) relaxations and vibrations, in the DFT code (49 atoms): 1,138 s on 32 vCPUs (Intel Xeon).", "single points in four functionals, with PBE0's charges and bond orders, in the DFT code, 2 runs (49 atoms): 338 to 356 s each on 32 vCPUs (AMD EPYC, Intel Xeon).", "PBE0-D3(BJ) relaxations and vibrations, in the DFT code (42 atoms): 1,299 s on 16 vCPUs (AMD EPYC).", "single points in four functionals, with PBE0's charges and bond orders, in the DFT code (42 atoms): 403 s on 16 vCPUs (AMD EPYC).", "PBE0-D3(BJ) relaxations and vibrations, in the DFT code (7 atoms): 23 s on 4 vCPUs (AMD EPYC).", "single points in four functionals, with PBE0's charges and bond orders, in the DFT code (7 atoms): 18 s on 4 vCPUs (AMD EPYC).", "PBE0 single points without and with spin–orbit coupling, in the DFT code, 3 runs (42 to 49 atoms): 49 to 70 s each on 16 vCPUs (AMD EPYC, Intel Xeon).", "PBE0 single points without and with spin–orbit coupling, in the DFT code (7 atoms): 4 s on 4 vCPUs (AMD EPYC).", "search for the saddle point, with the learned potential OrbMol-v2 (49 atoms): 2,518 s on 4 vCPUs (AMD EPYC).", "PBE0-D3(BJ) saddle search and vibrations, in the DFT code (49 atoms): 1,493 s on 32 vCPUs (AMD EPYC)."]}